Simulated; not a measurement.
{"formula": "ScMgRuPd", "space_group": "P4mm", "property": "optical response and colour of a metal", "method": {"name": "r²SCAN", "program": "dft", "known_error": "In our tests on 21 metals, its reflectance near 633 nm missed the measured one by 4 percentage points in the median, but by 19 to 28 in copper, TiN and AuAl₂, and in an earlier test by 38 in VN."}, "notes": ["The spectrum is that of independent particles, without local fields or spin–orbit coupling. The free electrons' damping isn't calculated, but taken as 0.1 eV. The transitions between bands are smeared by 0.1 eV, and their lifetimes, which would smooth peaks and dips, are left out.", "A reflectance is a flat surface's at normal incidence, and the colour is that of its mirror reflection in daylight. They and ε are means over polarisations. The film is free-standing and has that mean ε, and the sunlight is AM1.5G. The sphere is far smaller than the wavelength, and a value for a range is a mean over photon energy. The dip is the lowest clear local minimum from 390 to 750 nm, and its place is only rough.", "The lowest plasmon is taken as the first energy at which ε₁ rises through zero with an ε₂ under 2, or under 5 if that zero is sharp. The strongest peak of energy loss can lie far higher. Over 8 eV ε₁ often grazes zero, so the plasmon can be many eV wide, and another zero could have counted. Its energy hasn't been tested against measurement."], "structure": {"cell": {"a": 3.219, "c": 6.237}, "sites": [["Sc", "1a", 0, 0, 0], ["Mg", "1a", 0, 0, 0.4767], ["Ru", "1b", 0.5, 0.5, 0.232], ["Pd", "1b", 0.5, 0.5, 0.7253]], "relaxed_in": "r²SCAN", "starting_structure": "a calculated one from the Alexandria database"}, "values": {"unscreened_plasma_energy_of_free_electrons_eV": 4.61, "least_unscreened_plasma_energy_over_polarisations_eV": 4.16, "polarisation_of_plasmon_and_onset": "along c", "lowest_plasmon_eV": 8.99, "interband_onset_eV": null, "reflectance_percent": {"450 nm": 44, "550 nm": 52, "633 nm": 61, "650 nm": 63}, "permittivity_at_633_nm": {"ε1": -8.0, "ε2": 16}, "dip_in_reflectance": {"wavelength_nm": 480, "reflectance_percent": 42}, "interband_ε2": {"0.5 eV": 65, "0.75 eV": 44, "1 eV": 24, "1.25 eV": 22, "1.5 eV": 35, "2 eV": 14, "3 eV": 13, "5 eV": 10}, "plasmonic_quality_−ε1/ε2_at_633_nm": 0.51, "colour_CIELAB": {"L*": 78, "a*": 5, "b*": 9, "C*": 11}, "sunlight_absorbed_by_an_opaque_piece_percent": 40, "daylight_through_a_10_nm_film_percent": 34, "width_of_hyperbolic_range_eV": 0.0, "absorption_of_a_small_sphere_in_water_um2_per_um3": {"400 to 700 nm": 19, "700 to 1350 nm": 5.0}, "mean_interband_ε2_from_800_to_2500_nm": 36}, "ground_state": {"method": "r²SCAN", "program": "dft", "energy_above_hull_meV_per_atom": 70, "magnetic_order": "none"}, "notes_on_the_results": {"notes": ["The free electrons' plasma energy is 4.61 eV (4.2 across c and 5.4 along c). The plasmon is given for light polarised along c, where the crystal conducts best. That polarisation's ε₁ first rises through zero at 1.20 eV, but with an ε₂ of 25 that is too damped to count as a plasmon. The lowest zero that is sharp, or has little loss, is the plasmon at 8.99 eV.", "Up to 8 eV, the mean ε₂ of the transitions between bands has local peaks of 36 at 1.5 eV and 13 at 2.9 eV. For light polarised along c, the ε₂ of the transitions between bands is already over 1 at 0.3 eV, the lowest energy that is looked at, so no onset is given. A clear window, in which it stays under 1 just above the plasmon, is looked for only where the plasmon lies under 5 eV.", "At 633 nm, depending on the polarisation, it reflects 59% across c and 66% along c, a contrast of 6 points by the unrounded values.", "The absorption of a small sphere of it in water has no strong, clear peak between 0.5 and 5 eV, but rises to 52 μm² per μm³ by 5 eV. The sphere's plasmon needs ε₁ near −3.5 and a small ε₂.", "From 2.77 eV to 3.62 eV, ε₁ is negative for one polarisation and positive for another, and that is the widest of several such stretches. But to count as hyperbolic it has to be larger in size than ε₂ in both, and no such range is 0.05 eV wide. Within that stretch it comes nearest at 3.49 eV, where ε is 1.2 + 13i across c and −0.89 + 9.7i along c."]}, "run_times": {"this_property": ["r²SCAN single point with independent-particle optics (4 atoms, 968 k-points, 484-point k-mesh for the optics, 64 bands, k·p interpolation between the k-points): 29 s on 4 vCPUs (AMD EPYC)."]}}